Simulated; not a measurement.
{"formula": "SrZrO3", "space_group": "Imma", "property": "Bader charges", "method": {"name": "r²SCAN, with Bader's analysis of the density", "program": "our DFT code", "known_error": "In our tests on over 100 crystals, our DFT code's and VASP's mean charges of an element differed by 0.01 e in the median, and by about 0.3 e at most, in perchlorates, where our DFT code's match a calculation with all the electrons."}, "notes": ["A Bader charge is not an oxidation state: in a salt it's usually smaller, and in an alloy it also counts how the atoms share the space.", "Our own script averages the atoms' charges, and gives any maximum of the density on a bond between two like atoms of a non-metal or metalloid to those atoms.", "The remaining notes are on the crystal's structure and ground state.", "The gap in r²SCAN is typically 20 to 30% too narrow, by our tests."], "structure": {"cell": {"a": 5.825, "b": 8.181, "c": 5.843}, "sites": [["Sr", "4e", 0, 0.25, 0.4895], ["Zr", "4a", 0, 0, 0], ["O", "4e", 0, 0.25, 0.9179], ["O", "8g", 0.25, 0.0451, 0.25]], "relaxed_in": "r²SCAN", "starting_structure": "a calculated one from the Materials Project"}, "values": {"mean_charges_e": {"Sr": 1.62, "Zr": 2.65, "O": -1.42}, "mean_basin_volumes_Å3": {"Sr": 16.6, "Zr": 9.9, "O": 14.4}}, "ground_state": {"method": "r²SCAN", "program": "our DFT code", "energy_above_hull_meV_per_atom": 0, "magnetic_order": "none"}, "run_times": {"this_property": ["Our DFT code, r²SCAN single point with Bader charges (10 atoms, 300 k-points): 15 s on 4 vCPUs (AMD EPYC)."]}}